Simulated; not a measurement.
{"formula": "KU2Se6", "space_group": "Immm", "property": "surface energy and work function", "of": {"face": "(0 1 3)", "termination": "Se, with Se at 0.52 Å and Se at 1.67 Å beneath it as cut"}, "method": {"name": "r²SCAN+rVV10 on a slab", "program": "dft", "known_error": "In our r²SCAN tests on four faces of Fe and Ni, work functions were 0.25 to 1.0 eV too low, and Fe's mean surface energy matched measurement; other magnets' are untested."}, "notes": ["The slab was started in the crystal's magnetic order, and no other was tried at the face.", "Its f electrons can settle in other orbitals than the crystal's, which isn't checked directly. In our tests that moved a metal's surface energy by about 0.1 J/m², and made an oxide's far too high.", "The surface stress is rough: in our test on one face of a metal, it went from 0.8 to 1.9 N/m with the mesh and the thickness.", "The moments are sizes, for each element's outermost atoms, however deep those lie. Each is within a sphere whose radius is about 0.4 of its atom's shortest bond, so a change in that bond at the face changes the value by that alone.", "The cut breaks 7.2 K–Se (3.34 Å), 3.6 Se–Se (2.81 Å) and 3.6 U–Se (2.96 Å) bonds per nm², for the two new faces together.", "The slab is bare and stoichiometric. A learned potential (PET-OMat) chose its cut and starting positions, from which r²SCAN+rVV10 relaxed it. A reconstruction may have been missed, and no other thickness was tried.", "The values leave out spin–orbit coupling.", "The remaining notes are on the crystal's structure and ground state.", "A partly filled 5f shell has several states in r²SCAN, and a calculation can end in one that is up to 0.1 eV per atom above the lowest, with another gap and another ranking of the magnetic orders.", "The ground state's moments on uranium are the spins alone, without the orbital moments that spin–orbit coupling brings. The real moments on uranium, and their order, may be quite different, or they may vanish.", "r²SCAN puts the filled 5f levels of uranium too high and the empty ones too low, which can close a gap, and then makes its magnetic order unreliable.", "r²SCAN+rVV10 can give a metal moments that are too large, or that the real one lacks, and can choose the wrong order."], "caution": "Some of these results are doubtful; see the notes after them.", "structure": {"cell": {"a": 4.084, "b": 5.503, "c": 21.711}, "sites": [["K", "2a", 0, 0, 0], ["U", "4j", 0.5, 0, 0.3218], ["Se", "4i", 0, 0, 0.228], ["Se", "8l", 0, 0.2447, 0.3967]], "relaxed_in": "r²SCAN+rVV10", "starting_structure": "a measured one from the Crystallography Open Database", "slab": {"atoms": 27, "thickness_A": 13.1, "surface_cell": {"a": 4.08, "b": 13.79, "gamma": 81.5}}}, "values": {"surface_energy_J_per_m2": 0.36, "work_function_eV": 5.19, "tensile_surface_stress_averaged_over_directions_N_per_m": 0.9, "outer_atoms_move_out_from_slab_middle_A": {"Se": -0.1}, "moment_within_spheres_of_topmost_atoms_μB": {"U": 1.86}, "their_moment_within_spheres_in_the_crystal_μB": {"U": 2.01}}, "ground_state": {"method": "r²SCAN+rVV10", "program": "dft", "energy_above_hull_meV_per_atom": 0, "magnetic_order": "ferromagnetic", "kind_of_order_is_decided_in_this_method": false}, "notes_on_the_results": {"notes": ["The atoms of so soft a crystal can stay where the learned potential left them, with forces under the limit, so the outer atoms' moves are unsure.", "The remaining notes are on the crystal's structure and ground state.", "The magnetic order is undecided, since the lowest states are too close to rank with confidence.", "Spin–orbit coupling takes the ground state's density of states at the Fermi level from 0.12 to 0.16 per eV per atom."]}, "run_times": {"this_property": ["The learned potential PET-OMat, first guess at the structure, which DFT may not use (9 atoms): 12 s on 4 vCPUs (AMD EPYC).", "The learned potential PET-OMat, screening and relaxations of candidate slabs, 3 runs (at most 96 atoms): from 31 s (1 face) to 4.4 min (14 faces) on 16 vCPUs, summing to 6.0 min.", "r²SCAN+rVV10 relaxation in a fixed cell, 4 runs (spin-polarised, cell with vacuum): from 1.8 min (18 atoms, 36 k-points, 4 steps) to 12 min (36 atoms, 20 k-points, 13 steps) on 16 vCPUs (AMD EPYC), summing to 27 min.", "r²SCAN+rVV10 single point, 8 runs (spin-polarised): from 2.5 min (18 atoms, 64 k-points, cell with vacuum) to 7.1 min (36 atoms, 35 k-points, cell with vacuum) on 16 vCPUs (AMD EPYC), summing to 32 min.", "Together these used 17 vCPU-hours.", "These runs were for 4 cuts of its faces together."]}}